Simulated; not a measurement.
{"formula": "Nb2CrRh9", "space_group": "P4/mmm", "property": "magnetic ground state among collinear orders", "method": {"name": "r²SCAN", "program": "dft", "known_error": "On metals of V to Ni other than oxides and halides in our tests, it told rightly whether a magnet has a net moment or is an antiferromagnet in 82 of 96, made strong magnets' net moments 14% too large on average, and gave moments to 13 of 22 that have no magnetic order. Its competing phases and elements may have used any of our builds. Put on one zero, their energies agreed within 0.13 meV per atom in nine of ten, but about one magnetic run in fifty ended in another state."}, "notes": ["The moments are spins alone, and a site's is that within a sphere whose radius is about 0.4 of its atom's shortest bond.", "A label such as Rh1 counts that element's sites, in the structure's order.", "r²SCAN puts the magnetic metals Cr, Fe and Co too low in energy beside many of their compounds, so one that has been made can seem unstable, most of all where that element is among its competing phases.", "Plain r²SCAN's moments in the antiferromagnetic metals that we tested were about right where the measured ones are large, but 1 to 2 μB too high where those are about 2 μB or less. Plain r²SCAN also gives moments, small or large, to many metals that have no magnetic order."], "caution": "Some of these results are doubtful; see the notes after them.", "structure": {"cell": {"a": 3.843, "c": 11.512}, "sites": [["Nb", "2g", 0, 0, 0.3301], ["Cr", "1a", 0, 0, 0], ["Rh", "1c", 0.5, 0.5, 0], ["Rh", "2e", 0, 0.5, 0.5], ["Rh", "2h", 0.5, 0.5, 0.3321], ["Rh", "4i", 0, 0.5, 0.163]], "relaxed_in": "r²SCAN", "starting_structure": "a calculated one from the Alexandria database"}, "values": {"magnetic_order": "antiferromagnetic", "kind_of_order_is_decided_in_this_method": false, "net_moment_μB_per_formula_unit": 0.0, "site_moments_μB": {"Cr": [2.67, -2.67], "Rh1": [0.24, -0.24], "Rh3": [0.06, -0.06], "Rh4": [0.16, -0.16]}, "list_of_orders": [{"order": "the ground state's order (spins opposed in none of the Cr–Cr pairs at 3.84 Å and all at 11.51 Å)", "energy_meV_per_magnetic_atom": -6.2}, {"order": "parallel spins", "energy_meV_per_magnetic_atom": 0}, {"order": "spins opposed in 1/4 of the Cr–Cr pairs at 3.84 Å and none at 11.51 Å", "energy_meV_per_magnetic_atom": 23}, {"order": "spins opposed in half of the Cr–Cr pairs at 3.84 Å and none at 11.51 Å", "energy_meV_per_magnetic_atom": 35}, {"order": "spins opposed in all of the Cr–Cr pairs at 3.84 Å and all at 11.51 Å", "energy_meV_per_magnetic_atom": 73}]}, "ground_state": {"method": "r²SCAN", "program": "dft", "energy_above_hull_meV_per_atom": 24}, "notes_on_the_results": {"notes": ["By their coarse meshes of k-points, the list's energies can be several meV off.", "The magnetic order is undecided, since the lowest states are too close to rank with confidence. One of them has a net moment of 1.7 μB per formula unit, and the values are for another. Spins are parallel out to 10.87 Å, and opposed in all of the Cr–Cr pairs at 11.51 Å and in none at 11.53 Å. The spins form alternating (001) layers, 11.5 Å apart.", "This is the lowest state found from eight collinear starts. The list's distances and energies, per Cr, are from rougher runs with fewer k-points, on the structure relaxed from parallel spins. With the full k-points, and relaxed only where that promised a gain, this state lies 3.0 meV per Cr below parallel spins. Relaxing this order promised next to no gain, so its structure is the one to which the parallel start relaxed. The list leaves out further states, from +40 up."]}}